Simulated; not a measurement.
{"material": "BaZrO₃/SrZr₀.₅Ti₀.₅O₃ on PbHfO₃(001)", "family": "junctions of perovskite oxides", "design": {"substrate": "PbHfO3", "face": "001", "first": "BaZrO3", "second": "SrZr0.5Ti0.5O3"}, "junction": "BaZrO₃/SrZr₀.₅Ti₀.₅O₃ on PbHfO₃(001)", "structure": "perovskite", "substrate": "PbHfO₃", "face": "(001)", "method": {"program": "dft", "version": "0.2.0 for most permittivities and relaxations of superlattices", "settings": "PAW at 520 eV. Each layer is relaxed in r²SCAN as a strained bulk crystal. Its band edges are those of a dielectric-dependent hybrid, which is PBE0 with its share of exact exchange set once to the inverse of the layer's electronic permittivity in r²SCAN. r²SCAN adds the shifts from a finer k-mesh and from spin–orbit coupling. The potentials at the atoms of an r²SCAN superlattice line up the two layers, whose middles are held while the interfaces relax, and the barriers are the mean of its two interfaces'."}, "check_against_measurements": {"summary": "The barrier for holes was compared with five measured junctions (Schafranek et al., 2011; Treske et al., 2015; Baniecki et al., 2017; Kim et al., 2019; Hoffmann et al., 2026), which are too few for a verdict. Two of the five are photoemission values that their authors think 0.3 and 0.4 eV too small, and two more junctions were left out since laboratories disagree. Its mean error was 0.58 eV in a value, more than the measured values' mean size of 0.34 eV, and 0.43 eV in a change between two junctions, which beats predicting no change (0.73 eV) only through one of the five. Two barriers calculated as 1.1 eV were measured as 0.16 and 0.30 eV, and one calculated as −0.54 eV as 0.15 eV. HSE06, which hadn't been chosen beforehand, did better on the same five, with 0.37 eV in a value and 0.16 eV in a change. The barrier for electrons did worse than predicting no change, with a mean error of 1.2 eV on six junctions, whose values were derived from valence offsets and gaps, or from tunnelling fits that their authors call underestimates (Kim et al., 2017 and 2019; Cho et al., 2021). Alloys and the gaps are unchecked.", "properties": {"barrier for holes": {"bar": "missed, with too few cases, an error in a change of 0.43 eV, against a bar of 0.35 and 0.73 for predicting no change, and an error in a value of 0.58 eV, against a bar of 0.17", "least_change_taken_as_resolved": "0.75 eV"}}, "failed": {"barrier for electrons": "an error in a change of 0.83 eV, against a bar of 0.13 and 0.27 for predicting no change"}}, "warnings": "An alloy is one small ordered cell, the interfaces are undoped, and the atoms don't vibrate. Whether a layer could be grown, or would relax its strain, separate or take another structure, is untested. Each bulk layer keeps a centre of inversion, so a ferroelectric is calculated unpolarised. The superlattice's free planes can polarise. In five junctions with a titanate, barring their moves in the plane changed the r²SCAN line-up by up to 0.05 eV. Relaxed in the DFT code's r²SCAN, eleven alloys' lattice constants lay from 0.1% below to 0.8% above the interpolated ones, so an alloy's strains can be out by that much. Two B cations in equal amounts are in rock-salt order, whose gap may be far from a random alloy's. The layers share an AO plane at one interface and a BO₂ plane at the other, and the barriers are the mean of the two. Those planes leave no charge even where the cations' valences differ, so any electron gas is left out.", "definitions": "The barrier for electrons is the second layer's conduction edge less the first's, and that for holes is the first's valence edge less the second's. Of the four methods, the last is the result, and the only one that the check against measurements speaks of. The substrate only sets the lattice in the plane. Strain is positive under tension, against a lattice that in an alloy is interpolated linearly between calculated ones.", "barriers_from_the_first_layer_into_the_second_eV": {"r²SCAN": {"electrons": -0.738, "holes": -0.136}, "HSE06": {"electrons": -0.584, "holes": -0.179}, "dielectric-dependent hybrid": {"electrons": -0.652, "holes": -0.268}, "that hybrid with spin–orbit coupling": {"electrons": -0.629, "holes": -0.267}}, "calculated_alignment": "straddling (type I)", "layers": [{"material": "BaZrO₃", "is_an_ordered_model_of_an_alloy": false, "strains_along_the_cell_vectors_in_the_plane_percent": [-2.24, -2.24], "principal_strains_in_the_plane_percent": [-2.24, -2.24], "strain_along_the_growth_percent": 1.49, "mean_bonds_A": {"Zr–O": 2.092}, "mean_B_O_B_angles_degrees": {"in the plane": 166.2, "across the plane": 179.8}, "electronic_permittivity_r2scan": 4.5, "share_of_exact_exchange": 0.222, "orbitals_of_the_edges_r2scan": {"valence": {"O 2p": 0.987, "Ba 5p": 0.005}, "conduction": {"O 2p": 0.011, "Zr 4d": 0.989}}, "gap_eV": {"r²SCAN": 3.831, "HSE06": 4.81, "dielectric-dependent hybrid": 5.307, "that hybrid with spin–orbit coupling": 5.282}, "structure_before_relaxing_A": {"symbols": ["O", "O", "O", "O", "O", "O", "O", "O", "O", "O", "O", "O", "Zr", "Zr", "Zr", "Zr", "Ba", "Ba", "Ba", "Ba"], "cell": [[5.814, 0.0, 0.0], [0.0, 5.814, 0.0], [0.0, 0.0, 8.524909]], "positions": [[1.30815, 1.59885, -0.213131], [4.21515, 1.30815, 0.213131], [1.59885, 4.50585, -0.213131], [4.50585, 4.21515, 0.213131], [0.290689, 0.0, 2.131227], [2.616311, 2.907, 2.131227], [1.59885, 1.30815, 4.475585], [4.50585, 1.59885, 4.049323], [1.30815, 4.21515, 4.475585], [4.21515, 4.50585, 4.049323], [-0.290689, 0.0, 6.393682], [3.197689, 2.907, 6.393682], [0.0, 0.0, 0.0], [2.907, 2.907, 0.0], [0.0, 0.0, 4.262454], [2.907, 2.907, 4.262454], [2.907, 0.0, 2.131227], [0.0, 2.907, 2.131227], [2.907, 0.0, 6.393682], [0.0, 2.907, 6.393682]]}, "structure_after_relaxing_A": {"symbols": ["O", "O", "O", "O", "O", "O", "O", "O", "O", "O", "O", "O", "Zr", "Zr", "Zr", "Zr", "Ba", "Ba", "Ba", "Ba"], "cell": [[5.814, 0.0, 0.0], [0.0, 5.814, 0.0], [0.0, -0.000731, 8.535397]], "positions": [[1.278008, 1.628263, 8.533033], [4.185008, 1.278006, 0.002364], [1.628992, 4.535263, 8.533033], [4.535992, 4.185006, 0.002364], [0.003166, -0.000183, 2.133849], [2.903834, 2.906817, 2.133849], [1.628992, 1.27764, 4.270062], [4.535992, 1.628628, 4.265334], [1.278008, 4.18464, 4.270062], [4.185008, 4.535628, 4.265334], [5.810834, -0.000549, 6.401547], [2.910166, 2.906451, 6.401547], [0.0, -0.0, 0.0], [2.907, 2.907, 0.0], [0.0, -0.000366, 4.267698], [2.907, 2.906634, 4.267698], [2.907005, -0.000183, 2.133849], [-5e-06, 2.906817, 2.133849], [2.906995, -0.000549, 6.401547], [5e-06, 2.906451, 6.401547]]}}, {"material": "SrZr₀.₅Ti₀.₅O₃", "is_an_ordered_model_of_an_alloy": true, "strains_along_the_cell_vectors_in_the_plane_percent": [2.58, 2.58], "principal_strains_in_the_plane_percent": [2.58, 2.58], "strain_along_the_growth_percent": -1.56, "mean_bonds_A": {"Zr–O": 2.106, "Ti–O": 1.989}, "mean_B_O_B_angles_degrees": {"in the plane": 166.6, "across the plane": 160.0}, "electronic_permittivity_r2scan": 4.86, "share_of_exact_exchange": 0.206, "orbitals_of_the_edges_r2scan": {"valence": {"O 2p": 0.999}, "conduction": {"O 2p": 0.028, "Zr 4d": 0.27, "Ti 3d": 0.7}}, "gap_eV": {"r²SCAN": 2.957, "HSE06": 4.047, "dielectric-dependent hybrid": 4.387, "that hybrid with spin–orbit coupling": 4.385}, "structure_before_relaxing_A": {"symbols": ["O", "O", "O", "O", "O", "O", "O", "O", "O", "O", "O", "O", "Zr", "Ti", "Ti", "Zr", "Sr", "Sr", "Sr", "Sr"], "cell": [[5.814, 0.0, 0.0], [0.0, 5.814, 0.0], [0.0, 0.0, 7.894608]], "positions": [[1.30815, 1.59885, -0.197359], [4.21515, 1.30815, 0.197359], [1.59885, 4.50585, -0.197359], [4.50585, 4.21515, 0.197359], [0.290709, 0.0, 1.973652], [2.616291, 2.907, 1.973652], [1.30815, 1.59885, 4.144664], [4.21515, 1.30815, 3.749945], [1.59885, 4.50585, 4.144664], [4.50585, 4.21515, 3.749945], [-0.290709, 0.0, 5.920956], [3.197709, 2.907, 5.920956], [0.0, 0.0, 0.0], [2.907, 2.907, 0.0], [0.0, 0.0, 3.947304], [2.907, 2.907, 3.947304], [2.907, 0.0, 1.973652], [0.0, 2.907, 1.973652], [2.907, 0.0, 5.920956], [0.0, 2.907, 5.920956]]}, "structure_after_relaxing_A": {"symbols": ["O", "O", "O", "O", "O", "O", "O", "O", "O", "O", "O", "O", "Zr", "Ti", "Ti", "Zr", "Sr", "Sr", "Sr", "Sr"], "cell": [[5.814, 0.0, 0.0], [0.0, 5.814, 0.0], [0.00194, 0.0, 7.89083]], "positions": [[1.496507, 1.490729, 7.650442], [4.319035, 1.490314, 0.240428], [1.496905, 4.323686, 7.650402], [4.319433, 4.323271, 0.240388], [0.347931, 0.000219, 2.040066], [2.560039, 2.907219, 1.905349], [1.413005, 1.416686, 4.185843], [4.402537, 1.416271, 3.705027], [1.413403, 4.397729, 4.185803], [4.402935, 4.397314, 3.704987], [5.468009, -0.000219, 5.850764], [3.255901, 2.906781, 5.985481], [0.0, 0.0, -0.0], [2.907, 2.907, 0.0], [0.00097, 0.0, 3.945415], [2.90797, 2.907, 3.945415], [2.925242, 2.4e-05, 1.971096], [-0.017272, 2.907024, 1.974319], [2.890698, -2.4e-05, 5.919734], [0.019212, 2.906976, 5.916511]]}}], "superlattice": {"thicknesses_A": {"BaZrO₃": 23.5, "SrZr₀.₅Ti₀.₅O₃": 25.6}, "atoms_held": [1, 3, 6, 8, 11, 14, 17, 20, 23, 26, 29, 31, 34, 36, 39, 42, 45, 48, 51, 53, 56, 59, 63, 66, 70, 73, 76, 79, 82, 85, 89, 92, 95, 98, 102, 105, 108, 111, 115, 118], "structure_before_relaxing_A": {"symbols": ["O", "O", "O", "O", "O", "O", "O", "O", "O", "O", "O", "O", "O", "O", "O", "O", "O", "O", "O", "O", "O", "O", "O", "O", "O", "O", "O", "O", "O", "O", "O", "O", "O", "Zr", "Zr", "Zr", "Zr", "Zr", "Zr", "Zr", "Zr", "Zr", "Zr", "Zr", "Ba", "Ba", "Ba", "Ba", "Ba", "Ba", "Ba", "Ba", "Ba", "Ba", "Ba", "O", "O", "O", "O", "O", "O", "O", "O", "O", "O", "O", "O", "O", "O", "O", "O", "O", "O", "O", "O", "O", "O", "O", "O", "O", "O", "O", "O", "O", "O", "O", "O", "O", "O", "O", "O", "O", "O", "O", "Zr", "Zr", "Zr", "Ti", "Ti", "Ti", "Ti", "Ti", "Ti", "Ti", "Zr", "Zr", "Zr", "Sr", "Sr", "Sr", "Sr", "Sr", "Sr", "Sr", "Sr", "Sr", "Sr", "Sr", "Sr", "Sr"], "cell": [[5.814, 0.0, 0.0], [0.0, 5.814, 0.0], [0.006305, -0.00201, 49.117539]], "positions": [[1.284313, 1.626984, 49.115176], [1.278008, 1.628263, 8.533033], [1.278008, 1.627532, 17.06843], [4.185008, 1.277275, 8.537761], [4.185008, 1.276544, 17.073158], [1.635297, 4.533984, 49.115176], [1.628992, 4.535263, 8.533033], [1.628992, 4.534532, 17.06843], [4.535992, 4.184275, 8.537761], [4.535992, 4.183544, 17.073158], [0.003166, 5.813817, 2.133849], [0.003166, 5.813086, 10.669246], [0.003166, 5.812355, 19.204643], [2.903834, 2.906817, 2.133849], [2.903834, 2.906086, 10.669246], [2.903834, 2.905355, 19.204643], [1.628992, 1.27764, 4.270062], [1.628992, 1.276909, 12.805459], [1.628992, 1.276178, 21.340856], [4.535992, 1.628628, 4.265334], [4.535992, 1.627897, 12.800731], [4.535992, 1.627166, 21.336128], [1.278008, 4.18464, 4.270062], [1.278008, 4.183909, 12.805459], [1.278008, 4.183178, 21.340856], [4.185008, 4.535628, 4.265334], [4.185008, 4.534897, 12.800731], [4.185008, 4.534166, 21.336128], [5.810834, 5.813451, 6.401547], [5.810834, 5.81272, 14.936944], [2.910166, 2.906451, 6.401547], [2.910166, 2.90572, 14.936944], [2.910166, 2.904989, 23.472341], [0.0, 0.0, 0.0], [5.814, 5.813269, 8.535397], [5.814, 5.812538, 17.070794], [2.907, 2.906269, 8.535397], [2.907, 2.905538, 17.070794], [5.814, 5.813634, 4.267698], [5.814, 5.812903, 12.803095], [5.814, 5.812172, 21.338492], [2.907, 2.906634, 4.267698], [2.907, 2.905903, 12.803095], [2.907, 2.905172, 21.338492], [2.907005, 5.813817, 2.133849], [2.907005, 5.813086, 10.669246], [2.907005, 5.812355, 19.204643], [5.813995, 2.906817, 2.133849], [5.813995, 2.906086, 10.669246], [5.813995, 2.905355, 19.204643], [2.906995, 5.813451, 6.401547], [2.906995, 5.81272, 14.936944], [5.814005, 2.906451, 6.401547], [5.814005, 2.90572, 14.936944], [5.814005, 2.904989, 23.472341], [1.495052, 1.488719, 25.204661], [1.496992, 1.488719, 33.095491], [1.498932, 1.488719, 40.986321], [4.31952, 1.488304, 25.685477], [4.32146, 1.488304, 33.576307], [4.3234, 1.488304, 41.467137], [4.319035, 1.490314, 0.240428], [1.49545, 4.321676, 25.204621], [1.49739, 4.321676, 33.095451], [1.49933, 4.321676, 40.986281], [4.319918, 4.321261, 25.685437], [4.321858, 4.321261, 33.576267], [4.323798, 4.321261, 41.467097], [4.319433, 4.323271, 0.240388], [0.348416, 5.812209, 27.485115], [0.350356, 5.812209, 35.375945], [0.352296, 5.812209, 43.266775], [2.560524, 2.905209, 27.350398], [2.562464, 2.905209, 35.241228], [2.564404, 2.905209, 43.132058], [1.41349, 1.414676, 29.630892], [1.41543, 1.414676, 37.521722], [1.41737, 1.414676, 45.412552], [4.403022, 1.414261, 29.150076], [4.404962, 1.414261, 37.040906], [4.406902, 1.414261, 44.931736], [1.413888, 4.395719, 29.630852], [1.415828, 4.395719, 37.521682], [1.417768, 4.395719, 45.412512], [4.40342, 4.395304, 29.150036], [4.40536, 4.395304, 37.040866], [4.4073, 4.395304, 44.931696], [5.466554, 5.811771, 23.404983], [5.468494, 5.811771, 31.295813], [5.470434, 5.811771, 39.186643], [5.472374, 5.811771, 47.077473], [3.256386, 2.904771, 31.43053], [3.258326, 2.904771, 39.32136], [3.260266, 2.904771, 47.21219], [5.814485, 5.81199, 25.445049], [5.816425, 5.81199, 33.335879], [5.818365, 5.81199, 41.226709], [2.907485, 2.90499, 25.445049], [2.909425, 2.90499, 33.335879], [2.911365, 2.90499, 41.226709], [2.907, 2.907, -0.0], [5.815455, 5.81199, 29.390464], [5.817395, 5.81199, 37.281294], [5.819335, 5.81199, 45.172124], [2.908455, 2.90499, 29.390464], [2.910395, 2.90499, 37.281294], [2.912335, 2.90499, 45.172124], [2.925727, 5.812014, 27.416145], [2.927667, 5.812014, 35.306975], [2.929607, 5.812014, 43.197805], [5.797213, 2.905014, 27.419368], [5.799153, 2.905014, 35.310198], [5.801093, 2.905014, 43.201028], [2.889243, 5.811966, 23.473953], [2.891183, 5.811966, 31.364783], [2.893123, 5.811966, 39.255613], [2.895063, 5.811966, 47.146443], [0.019697, 2.904966, 31.36156], [0.021637, 2.904966, 39.25239], [0.023577, 2.904966, 47.14322]]}, "structure_after_relaxing_A": {"symbols": ["O", "O", "O", "O", "O", "O", "O", "O", "O", "O", "O", "O", "O", "O", "O", "O", "O", "O", "O", "O", "O", "O", "O", "O", "O", "O", "O", "O", "O", "O", "O", "O", "O", "Zr", "Zr", "Zr", "Zr", "Zr", "Zr", "Zr", "Zr", "Zr", "Zr", "Zr", "Ba", "Ba", "Ba", "Ba", "Ba", "Ba", "Ba", "Ba", "Ba", "Ba", "Ba", "O", "O", "O", "O", "O", "O", "O", "O", "O", "O", "O", "O", "O", "O", "O", "O", "O", "O", "O", "O", "O", "O", "O", "O", "O", "O", "O", "O", "O", "O", "O", "O", "O", "O", "O", "O", "O", "O", "O", "Zr", "Zr", "Zr", "Ti", "Ti", "Ti", "Ti", "Ti", "Ti", "Ti", "Zr", "Zr", "Zr", "Sr", "Sr", "Sr", "Sr", "Sr", "Sr", "Sr", "Sr", "Sr", "Sr", "Sr", "Sr", "Sr"], "cell": [[5.814, 0.0, 0.0], [0.0, 5.814, 0.0], [0.006305, -0.00201, 49.117539]], "positions": [[1.456119, 1.530168, 49.039717], [1.278008, 1.628263, 8.533033], [1.277073, 1.62783, 17.042437], [4.185008, 1.277275, 8.537761], [4.192336, 1.285392, 17.086116], [1.527643, 4.357761, 49.026169], [1.628992, 4.535263, 8.533033], [1.625415, 4.531921, 17.05032], [4.535992, 4.184275, 8.537761], [4.524237, 4.194476, 17.094203], [0.072955, 5.809607, 2.136024], [0.003166, 5.813086, 10.669246], [0.059074, 5.812909, 19.197953], [2.828602, 2.914801, 2.070394], [2.903834, 2.906086, 10.669246], [2.843404, 2.884735, 19.210652], [1.627003, 1.282401, 4.279356], [1.628992, 1.276909, 12.805459], [1.681194, 1.214925, 21.498892], [4.526637, 1.617053, 4.214197], [4.535992, 1.627897, 12.800731], [4.577154, 1.657185, 21.227297], [1.28509, 4.186083, 4.284291], [1.278008, 4.183909, 12.805459], [1.267829, 4.157208, 21.381579], [4.19615, 4.523587, 4.221481], [4.185008, 4.534897, 12.800731], [4.144813, 4.561979, 21.298107], [5.797302, 5.816113, 6.396215], [5.810834, 5.81272, 14.936944], [2.926655, 2.905933, 6.384679], [2.910166, 2.90572, 14.936944], [3.062389, 2.931314, 23.472314], [0.022488, -0.001404, 0.036577], [5.814, 5.813269, 8.535397], [5.818551, 5.814344, 17.065258], [2.907, 2.906269, 8.535397], [2.900969, 2.903696, 17.074285], [5.82199, 5.811352, 4.265147], [5.814, 5.812903, 12.803095], [5.810753, 5.802629, 21.321961], [2.905208, 2.905037, 4.238117], [2.907, 2.905903, 12.803095], [2.919712, 2.885624, 21.352081], [2.920405, 5.810633, 2.094463], [2.907005, 5.813086, 10.669246], [2.909746, 5.809559, 19.212911], [5.828661, 2.904798, 2.091697], [5.813995, 2.906086, 10.669246], [5.814034, 2.914825, 19.184078], [2.909864, 5.80949, 6.388247], [2.906995, 5.81272, 14.936944], [5.8135, 2.902419, 6.387939], [5.814005, 2.90572, 14.936944], [5.822476, 2.865473, 23.445968], [1.491542, 1.522567, 25.298079], [1.496992, 1.488719, 33.095491], [1.557526, 1.411563, 40.996544], [4.275618, 1.440881, 25.617289], [4.32146, 1.488304, 33.576307], [4.406304, 1.559499, 41.474476], [4.27162, 1.459844, 0.146257], [1.595678, 4.411674, 25.277467], [1.49739, 4.321676, 33.095451], [1.441315, 4.247726, 41.00426], [4.413074, 4.257808, 25.642083], [4.321858, 4.321261, 33.576267], [4.240498, 4.390179, 41.469442], [4.348167, 4.283174, 0.127421], [0.319528, 5.888404, 27.496236], [0.350356, 5.812209, 35.375945], [0.323615, 5.742047, 43.280148], [2.604899, 2.964295, 27.348796], [2.562464, 2.905209, 35.241228], [2.578967, 2.83889, 43.146967], [1.354408, 1.494859, 29.631122], [1.41543, 1.414676, 37.521722], [1.507766, 1.301262, 45.395044], [4.31897, 1.343028, 29.163137], [4.404962, 1.414261, 37.040906], [4.510742, 1.513177, 44.989083], [1.471621, 4.468994, 29.611329], [1.415828, 4.395719, 37.521682], [1.308601, 4.285138, 45.409697], [4.489191, 4.324622, 29.158715], [4.40536, 4.395304, 37.040866], [4.282081, 4.495215, 44.997009], [5.584883, 5.81899, 23.40533], [5.473223, 5.812899, 31.297603], [5.470434, 5.811771, 39.186643], [5.547674, 5.830655, 47.111212], [3.254508, 2.924305, 31.430728], [3.258326, 2.904771, 39.32136], [3.148859, 2.88239, 47.24661], [5.839088, 5.73364, 25.460439], [5.816425, 5.81199, 33.335879], [5.823012, 5.880571, 41.232286], [2.899627, 2.815285, 25.434848], [2.909425, 2.90499, 33.335879], [2.915842, 2.98513, 41.23626], [2.96148, 2.901061, 0.06095], [5.81042, 5.721959, 29.395441], [5.817395, 5.81199, 37.281294], [5.8552, 5.88874, 45.193244], [2.905323, 2.830778, 29.390237], [2.910395, 2.90499, 37.281294], [2.912192, 2.974177, 45.193509], [2.918593, 5.672195, 27.396216], [2.927667, 5.812014, 35.306975], [2.937427, 5.959855, 43.214586], [5.803958, 2.755104, 27.438368], [5.799153, 2.905014, 35.310198], [5.805946, 3.048992, 43.226664], [2.941365, 5.731637, 23.457006], [2.892799, 5.795761, 31.366788], [2.893123, 5.811966, 39.255613], [2.947708, 5.827133, 47.192998], [0.014228, 2.886061, 31.370558], [0.021637, 2.904966, 39.25239], [0.01512, 2.912729, 47.195494]]}}, "run_times": ["r²SCAN relaxation of a strained layer in the DFT code, 4 runs (20 atoms): 25 to 90 s each on 16 vCPUs (AMD EPYC, Intel Xeon).", "r²SCAN bands and permittivity of a strained layer in the DFT code, 2 runs (20 atoms): 75 to 103 s each on 16 vCPUs (AMD EPYC).", "r²SCAN, HSE06, dielectric-dependent hybrid and spin–orbit levels of a strained layer in the DFT code, 2 runs (20 atoms): 226 to 260 s each on 16 vCPUs (AMD EPYC, Intel Xeon).", "r²SCAN relaxation of the superlattice (120 atoms): 355 s on 16 vCPUs (Intel Xeon)."]}